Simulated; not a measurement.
{"formula": "Ag(BF4)2", "space_group": "C2/m", "property": "band gap", "method": {"name": "HSE06, without phonons or spin–orbit coupling", "program": "dft", "known_error": "We have no test on such magnets, and in our tests on 44 magnetic insulators of 3d metals HSE06 missed the measured gap by 0.7 eV on average."}, "notes": ["Whether the gap is direct is judged in the zone of the magnetic cell, which is twice as large as the crystal's primitive cell and folds its bands.", "The remaining notes are on the crystal's structure and ground state.", "r²SCAN+rVV10 can choose the wrong magnetic order, or give one to a crystal that really has none."], "structure": {"cell": {"a": 9.684, "b": 5.398, "c": 5.094, "beta": 109.8}, "sites": [["Ag", "2a", 0, 0, 0], ["B", "4i", 0.2007, 0, 0.6811], ["F", "4i", 0.1706, 0, 0.379], ["F", "4i", 0.3496, 0, 0.7976], ["F", "8j", 0.1333, 0.2069, 0.7497]], "relaxed_in": "r²SCAN+rVV10", "starting_structure": "a calculated one from the Alexandria database"}, "values": {"band_gap_eV": 2.74, "gap_type": "indirect, but nearly direct", "least_direct_gap_eV": 2.76, "sizes_of_the_largest_moments_within_atomic_spheres_μB": {"Ag": 0.66}}, "ground_state": {"method": "r²SCAN+rVV10", "program": "dft", "energy_above_hull_meV_per_atom": 27, "band_gap_eV": 0.95, "magnetic_order": "antiferromagnetic"}, "run_times": {"this_property": ["HSE06 single point with band energies (22 atoms, 32 k-points, bands at 1 k-point, spin-polarised): 30 s on 16 vCPUs (AMD EPYC)."]}}